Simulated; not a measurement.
{"material": "amorphous SiO₂/largely crystalline HfO₂ with an oxide layer of 75% Tl and 25% Al", "family": "dipole layers between amorphous silica and largely crystalline hafnia", "design": {"dopant": "Al", "codopant": "Tl", "share": 75}, "added_cations_1e14_per_cm2": {"Al": 1.81, "Tl": 5.44}, "method": "Learned potentials made this structure. NEP89 quenched the two films, and PET-MAD relaxed them, and then, with every mass set to 25 u, melted the middle of the stack at 5000 K, held it at 3200 K for 4.5 ps, cooled it to 1400 K in 9 ps and then to 100 K, and relaxed it. r²SCAN at 500 eV (PAW, Γ point, dipole correction) then relaxed it for up to 12 steps, towards 0.12 eV/Å. Atoms tagged 0 stayed where the potentials put them, and those tagged 2 moved as one body. The undoped stacks' and crystalline oxides' values were calculated beforehand in the DFT code, with the same PAW files. A threshold shift is the vacuum step of a blank, which is the same stack with a layer of HfO₂, less this stack's.", "check_against_measurements": "This method missed its check: for six elements, differences between mean shifts were 0.32 V off, where 0.25 was allowed and predicting no change gives 0.44. That supports a large change's direction, and not its size. The other quantities are unchecked. Measured with Al alone, in other stacks: +40 mV for each 10¹⁴/cm² (Suarez-Segovia et al., IEEE Electron Device Letters), and +0.12 V for 0.56 nm of its oxide (Zheng et al., IEEE Transactions on Electron Devices, 2022). No measured shift was compared for Tl.", "limits": "There is no silicon channel, gate metal or fixed charge, and the layer was put at the interface by hand. The potentials have no explicit long-range electrostatics. PET-MAD's energies favour large dipoles more than r²SCAN's do, so it probably exaggerates differences between layers. The slab's free faces can set its gap. The melt's height is fixed by an assumed volume for each oxide, which the added thickness mostly repeats.", "note": "This is one small glass. Its step scatters from glass to glass by 0.6 to 1.2 V, depending on the layer, so only the mean of many is a prediction. A state's shares are as the DFT code divides it among the atoms, and another division would give other shares.", "zero_of_the_shifts": "The blank only adds HfO₂ to HfO₂, which should shift nothing, yet its vacuum step lies 0.26 ± 0.05 V from that of the stack with no layer, for an unknown cause. So the zero of these shifts is unsure by about that much, and those from the blank were mostly more negative than the measured ones.", "threshold_shift_of_all_cells_V": {"mean": -1.077, "standard_error": 0.091, "cells": 123, "mean_from_the_stack_with_no_layer": -0.815}, "r2SCAN": {"vacuum_step_hafnia_less_silica_eV": -1.402, "slab_gap_eV": 3.632, "highest_filled_state_shares": {"O": 0.62, "Si": 0.0, "Hf": 0.03, "Al": 0.0, "Tl": 0.35}, "lowest_empty_state_shares": {"O": 0.34, "Si": 0.01, "Hf": 0.04, "Al": 0.01, "Tl": 0.6}, "threshold_shift_V": 0.3, "largest_force_left_eV_per_angstrom": 0.106, "dopants": {"Al": {"effective_coordination_number": 3.97, "oxygen_bond_angstrom": 1.761, "share_of_its_oxygens_on_Si": 0.75, "share_of_its_oxygens_on_Hf": 0.38}, "Tl": {"effective_coordination_number": 3.08, "oxygen_bond_angstrom": 2.616, "share_of_its_oxygens_on_Si": 0.38, "share_of_its_oxygens_on_Hf": 0.75}}, "Si_O_Si_bridges": 44, "oxygens_on_one_Si": 8, "O_O_bonds": 0}, "structure_from_the_learned_potentials": {"cell_angstrom": [10.5, 10.5, 29.0], "elements": "O Si O Si O O Si Si O Si O Si O O O O Si O O O O Si Si O O O Si O O O O O Si O O O O Si O O O O Si O O Si Si Si O O O Si O O Si O O O O O O Si Si O O O O O Si Si Si Si O O O O O Hf O Hf O Hf O O O O Hf O O O Hf O O O Hf Hf O O O O O Hf O O O Hf O O O O O Hf Hf Hf Hf Hf Hf O O Hf O O O O Hf Hf O Hf O O Hf O Hf O O O O Hf Hf Hf O O O O O O Al O O Tl O Tl O Tl Tl Tl Al Tl", "tags": "11000111100000111010100001100110101010001001010000001100100111111111110012121112111122121221121111122122122212211212212221221212222211112212121111111111111111", "positions_angstrom": [[10.441, 7.495, 11.886], [6.903, 2.12, 11.258], [5.775, 4.204, 5.612], [0.482, 7.724, 6.255], [7.397, 4.171, 7.622], [2.838, 3.912, 10.102], [5.127, 0.123, 10.313], [1.598, 10.11, 14.524], [6.822, 3.374, 12.266], [7.151, 4.893, 6.175], [1.87, 5.605, 8.49], [2.647, 4.184, 8.501], [4.549, 8.046, 6.513], [10.038, 4.964, 7.486], [7.0, 2.582, 9.72], [6.84, 5.28, 10.494], [6.193, 6.658, 9.972], [0.224, 9.252, 5.711], [7.444, 7.764, 9.937], [6.677, 8.81, 7.626], [3.788, 0.573, 9.409], [1.114, 0.074, 6.163], [10.056, 5.0, 5.855], [2.691, 8.866, 8.416], [0.391, 0.531, 7.532], [0.44, 1.772, 12.01], [2.522, 4.359, 11.641], [0.072, 7.45, 7.831], [1.223, 1.496, 5.382], [10.002, 5.792, 9.853], [9.851, 9.916, 11.765], [8.544, 4.627, 5.351], [2.996, 9.632, 9.809], [0.797, 4.043, 5.375], [1.274, 9.011, 13.376], [3.434, 2.932, 5.666], [6.605, 10.222, 9.711], [5.918, 7.465, 7.144], [4.088, 4.281, 7.765], [10.306, 6.548, 5.373], [4.315, 7.385, 13.959], [8.363, 1.619, 7.716], [0.286, 5.98, 8.511], [0.691, 2.829, 14.339], [2.669, 10.062, 6.217], [7.183, 4.933, 12.05], [9.507, 0.617, 8.339], [7.537, 9.067, 8.972], [5.611, 6.534, 8.436], [2.092, 7.518, 6.203], [8.942, 9.605, 8.444], [4.738, 3.371, 6.569], [8.22, 1.337, 11.793], [9.879, 1.21, 9.78], [7.131, 2.637, 8.106], [1.788, 3.089, 7.628], [8.684, 5.368, 12.409], [5.706, 2.26, 7.339], [6.842, 6.506, 6.207], [6.132, 5.706, 13.055], [4.288, 9.298, 10.799], [9.731, 0.981, 11.35], [4.721, 6.485, 12.667], [5.189, 7.084, 11.191], [2.711, 3.019, 12.538], [3.574, 5.427, 12.27], [5.558, 1.218, 11.431], [1.671, 9.401, 10.723], [0.645, 8.912, 11.898], [1.516, 2.133, 13.165], [1.808, 2.898, 5.991], [3.081, 8.616, 6.851], [9.359, 3.546, 16.217], [2.154, 8.983, 23.645], [7.117, 0.247, 17.786], [5.654, 8.98, 23.641], [5.817, 7.897, 19.097], [0.443, 6.942, 19.384], [3.91, 5.355, 18.036], [3.905, 2.583, 23.207], [6.034, 3.96, 16.349], [3.932, 1.49, 19.501], [7.689, 3.019, 18.517], [2.181, 5.484, 19.978], [3.907, 4.053, 21.816], [7.406, 4.051, 21.825], [5.69, 4.072, 18.326], [2.163, 6.54, 23.59], [0.299, 0.274, 15.214], [0.404, 4.056, 21.829], [7.404, 2.578, 23.212], [0.966, 0.583, 17.669], [5.614, 0.063, 19.958], [9.154, 6.539, 23.597], [3.954, 6.787, 19.395], [0.546, 1.304, 19.537], [2.299, 7.978, 19.577], [9.151, 5.333, 19.99], [3.974, 2.908, 18.006], [2.158, 3.731, 23.637], [7.408, 1.326, 21.626], [5.555, 9.503, 17.856], [3.913, 6.581, 21.631], [0.397, 1.33, 21.631], [0.609, 8.216, 17.741], [5.657, 5.17, 22.113], [0.402, 9.301, 21.831], [7.407, 6.579, 21.634], [0.025, 2.862, 18.408], [3.903, 9.301, 21.824], [9.152, 3.73, 23.645], [9.159, 4.35, 18.116], [2.238, 4.112, 18.392], [3.906, 7.832, 23.218], [2.199, 9.354, 18.017], [0.404, 7.834, 23.225], [9.154, 5.171, 22.121], [0.462, 5.455, 17.994], [5.656, 1.287, 23.577], [7.404, 7.831, 23.221], [3.903, 1.326, 21.625], [9.177, 0.529, 19.923], [7.406, 9.298, 21.827], [5.656, 6.537, 23.591], [0.37, 2.156, 16.281], [0.403, 2.583, 23.215], [7.487, 5.618, 17.957], [5.655, 10.415, 22.108], [0.406, 6.582, 21.639], [9.152, 8.982, 23.649], [2.153, 10.418, 22.114], [5.652, 3.729, 23.638], [7.5, 6.784, 19.591], [5.629, 9.024, 15.925], [1.838, 3.432, 16.523], [9.099, 7.878, 19.404], [2.153, 1.291, 23.582], [9.153, 10.418, 22.115], [7.289, 1.297, 19.496], [2.157, 5.172, 22.115], [3.924, 0.156, 17.925], [9.15, 1.288, 23.588], [2.165, 0.049, 19.922], [5.67, 5.452, 19.972], [3.749, 8.021, 17.397], [1.048, 4.889, 11.96], [4.088, 8.31, 15.535], [2.614, 9.369, 15.566], [2.33, 0.827, 13.712], [4.082, 2.713, 15.376], [5.639, 2.586, 19.777], [0.553, 5.294, 14.932], [2.189, 2.629, 19.771], [7.35, 2.05, 15.565], [7.118, 5.962, 15.531], [9.138, 9.041, 16.697], [10.161, 5.822, 11.535], [7.932, 8.435, 12.891]]}, "structure_after_r2SCAN": {"cell_angstrom": [10.5, 10.5, 29.0], "elements": "O Si O Si O O Si Si O Si O Si O O O O Si O O O O Si Si O O O Si O O O O O Si O O O O Si O O O O Si O O Si Si Si O O O Si O O Si O O O O O O Si Si O O O O O Si Si Si Si O O O O O Hf O Hf O Hf O O O O Hf O O O Hf O O O Hf Hf O O O O O Hf O O O Hf O O O O O Hf Hf Hf Hf Hf Hf O O Hf O O O O Hf Hf O Hf O O Hf O Hf O O O O Hf Hf Hf O O O O O O Al O O Tl O Tl O Tl Tl Tl Al Tl", "tags": "11000111100000111010100001100110101010001001010000001100100111111111110012121112111122121221121111122122122212211212212221221212222211112212121111111111111111", "positions_angstrom": [[10.602, 7.382, 11.94], [6.98, 2.045, 11.255], [5.775, 4.204, 5.612], [0.482, 7.724, 6.255], [7.397, 4.171, 7.622], [2.974, 3.956, 10.064], [5.164, 0.075, 10.349], [2.01, 10.011, 14.409], [6.867, 3.325, 12.224], [7.151, 4.893, 6.175], [1.87, 5.605, 8.49], [2.647, 4.184, 8.501], [4.549, 8.046, 6.513], [10.038, 4.964, 7.486], [7.006, 2.53, 9.718], [6.99, 5.248, 10.436], [6.287, 6.611, 9.933], [0.224, 9.252, 5.711], [7.483, 7.746, 9.893], [6.677, 8.81, 7.626], [3.801, 0.548, 9.5], [1.114, 0.074, 6.163], [10.056, 5.0, 5.855], [2.691, 8.866, 8.416], [0.391, 0.531, 7.532], [0.572, 1.733, 11.977], [2.715, 4.313, 11.62], [0.072, 7.45, 7.831], [1.223, 1.496, 5.382], [10.059, 5.762, 9.876], [9.997, 9.879, 11.906], [8.544, 4.627, 5.351], [3.036, 9.576, 9.835], [0.797, 4.043, 5.375], [1.485, 8.844, 13.426], [3.434, 2.932, 5.666], [6.625, 10.228, 9.696], [5.918, 7.465, 7.144], [4.088, 4.281, 7.765], [10.306, 6.548, 5.373], [4.635, 7.392, 13.873], [8.363, 1.619, 7.716], [0.286, 5.98, 8.511], [1.216, 2.74, 14.239], [2.669, 10.062, 6.217], [7.346, 4.854, 11.972], [9.507, 0.617, 8.339], [7.537, 9.067, 8.972], [5.611, 6.534, 8.436], [2.092, 7.518, 6.203], [8.942, 9.605, 8.444], [4.738, 3.371, 6.569], [8.326, 1.299, 11.793], [9.924, 1.132, 9.797], [7.131, 2.637, 8.106], [1.788, 3.089, 7.628], [8.872, 5.104, 12.358], [5.706, 2.26, 7.339], [6.842, 6.506, 6.207], [6.363, 5.682, 13.001], [4.366, 9.202, 10.769], [9.848, 0.901, 11.375], [4.93, 6.403, 12.625], [5.239, 6.962, 11.123], [2.983, 2.88, 12.321], [3.745, 5.33, 12.384], [5.652, 1.12, 11.497], [1.742, 9.332, 10.773], [0.742, 8.812, 11.974], [1.823, 1.986, 12.977], [1.808, 2.898, 5.991], [3.081, 8.616, 6.851], [10.035, 3.527, 16.057], [2.961, 8.939, 23.42], [7.877, 0.201, 17.523], [6.461, 8.937, 23.416], [6.588, 7.853, 18.822], [1.221, 6.887, 19.178], [4.712, 5.318, 17.797], [4.712, 2.54, 22.982], [6.829, 3.784, 16.119], [4.717, 1.452, 19.284], [8.486, 2.98, 18.366], [2.994, 5.434, 19.75], [4.714, 4.009, 21.591], [8.214, 4.008, 21.6], [6.497, 4.0, 18.098], [2.97, 6.496, 23.365], [0.795, 0.23, 15.192], [1.211, 4.012, 21.604], [8.211, 2.535, 22.987], [1.775, 0.576, 17.498], [6.41, 0.004, 19.712], [9.961, 6.495, 23.372], [4.733, 6.731, 19.179], [1.335, 1.287, 19.339], [3.077, 7.928, 19.377], [9.943, 5.318, 19.776], [4.763, 2.858, 17.783], [2.965, 3.688, 23.412], [8.216, 1.283, 21.401], [6.314, 9.479, 17.607], [4.72, 6.538, 21.406], [1.204, 1.286, 21.406], [1.364, 8.195, 17.553], [6.464, 5.127, 21.888], [1.209, 9.258, 21.606], [8.214, 6.536, 21.41], [0.768, 2.836, 18.236], [4.71, 9.258, 21.6], [9.96, 3.687, 23.42], [9.918, 4.33, 17.919], [3.045, 4.071, 18.154], [4.713, 7.789, 22.993], [2.941, 9.344, 17.846], [1.211, 7.791, 23.0], [9.962, 5.128, 21.896], [1.253, 5.414, 17.785], [6.463, 1.244, 23.352], [8.212, 7.788, 22.996], [4.71, 1.283, 21.4], [9.97, 0.478, 19.699], [8.214, 9.255, 21.602], [6.463, 6.494, 23.366], [1.052, 2.131, 16.153], [1.21, 2.54, 22.99], [8.24, 5.571, 17.723], [6.462, 10.371, 21.883], [1.214, 6.538, 21.414], [9.96, 8.939, 23.424], [2.96, 10.375, 21.889], [6.459, 3.686, 23.413], [8.263, 6.741, 19.361], [6.193, 9.116, 15.6], [2.596, 3.347, 16.315], [9.863, 7.829, 19.162], [2.96, 1.248, 23.357], [9.96, 10.375, 21.89], [8.086, 1.231, 19.265], [2.965, 5.128, 21.89], [4.696, 0.118, 17.706], [9.958, 1.245, 23.363], [2.96, 0.015, 19.721], [6.46, 5.405, 19.747], [4.471, 8.013, 17.174], [1.237, 4.818, 11.951], [4.614, 8.345, 15.374], [3.15, 9.396, 15.415], [2.637, 0.639, 13.414], [4.769, 2.449, 15.203], [6.428, 2.527, 19.552], [1.376, 5.3, 14.763], [2.983, 2.6, 19.545], [8.155, 1.98, 15.227], [7.906, 5.715, 15.212], [9.876, 8.838, 16.521], [10.309, 5.734, 11.551], [7.61, 8.95, 13.535]]}, "run_times": ["melt and quench of 2 cells with the learned potential PET-MAD, 64 runs (158 atoms): 2,006 to 5,754 s each on 4 vCPUs (AMD EPYC, Intel Xeon).", "r²SCAN relaxation, 123 runs (158 atoms): 98 to 1,261 s each on 16 vCPUs (AMD EPYC, Intel Xeon).", "HSE06 single point, 4 runs (158 atoms): 378 to 661 s each on 16 vCPUs (AMD EPYC, Intel Xeon)."]}